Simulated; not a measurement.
{"formula": "CuGeF5", "space_group": "Immm", "property": "Bader charges", "method": {"name": "r²SCAN, with Bader's analysis of the density", "program": "our DFT code", "known_error": "In our tests on over 100 crystals, our DFT code's and VASP's mean charges of an element differed by 0.01 e in the median, and by about 0.3 e at most, in perchlorates, where our DFT code's match a calculation with all the electrons."}, "notes": ["A Bader charge is not an oxidation state: in a salt it's usually smaller, and in an alloy it also counts how the atoms share the space.", "Our own script averages the atoms' charges, and gives any maximum of the density on a bond between two like atoms of a non-metal or metalloid to those atoms.", "The remaining notes are on the crystal's structure and ground state.", "r²SCAN puts Cu's and Ag's filled d levels too high, so such a compound's gap is typically 1 to 2 eV too narrow, and can close."], "values": {"mean_charges_e": {"Cu": 0.93, "Ge": 2.77, "F": -0.74}, "mean_basin_volumes_Å3": {"Cu": 12.9, "Ge": 5.7, "F": 14.6}}, "structure": {"cell": {"a": 3.782, "b": 6.411, "c": 7.556}, "sites": [["Cu", "2a", 0, 0, 0], ["Ge", "2c", 0.5, 0.5, 0], ["F", "2d", 0.5, 0, 0.5], ["F", "4h", 0, 0.2775, 0.5], ["F", "4i", 0, 0, 0.264]], "relaxed_in": "r²SCAN", "starting_structure": "a calculated one from the Alexandria database"}, "ground_state": {"method": "r²SCAN", "program": "our DFT code", "energy_above_hull_meV_per_atom": 90, "magnetic_order": "none"}, "run_times": {"this_property": ["Our DFT code, r²SCAN single point with Bader charges (7 atoms, 1,215 k-points): 20 s on 4 vCPUs (AMD EPYC)."]}}